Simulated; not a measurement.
{"formula": "CaSiAs2", "space_group": "I-42d", "property": "electronic permittivity and Born charges", "method": {"name": "HSE06 perturbation theory, with the ions held, on the structure from r²SCAN", "program": "dft", "known_error": "In our tests of HSE06 on 19 crystals without moments, the electronic permittivity was typically 2% from the measured one, and at worst 35% too low."}, "notes": ["The indices and the reflectance, at normal incidence, hold well below the gap and above the vibrations, and the polarisability is by Clausius and Mossotti's relation. A single permittivity is a mean over directions, and the single index and the reflectance follow from the mean electronic permittivity. The principal indices are listed lowest first, and the birefringence is their spread.", "Tensors have x along a and y in the plane of a and b, and a Born tensor is that of the atom at its site's listed position, with a row for each direction of the field.", "The structure's stability wasn't tested in HSE06.", "The remaining notes are on the crystal's structure and ground state.", "The gap in r²SCAN is typically 20 to 30% too narrow, by our tests."], "caution": "Some of these results are doubtful; see the notes after them.", "values": {"electronic_permittivity": 9.2, "refractive_index": 3.03, "principal_refractive_indices": [2.955, 3.07, 3.07], "birefringence": 0.115, "reflectance_below_the_gap": 0.254, "electronic_polarisability_Å3_per_formula_unit": 16.9, "electronic_permittivity_tensor": [[9.43, 0, 0], [0, 9.43, 0], [0, 0, 8.73]], "born_charges_e": [{"site": "Ca", "mean": 2.54, "tensor": [[2.58, -0.01, 0], [0.01, 2.58, 0], [0, 0, 2.44]]}, {"site": "Si", "mean": 2.24, "tensor": [[2.59, -0.69, 0], [0.69, 2.59, 0], [0, 0, 1.53]]}, {"site": "As", "mean": -2.39, "tensor": [[-2.62, 0, 0], [0, -2.55, -0.27], [0, 0.01, -1.99]]}]}, "structure": {"cell": {"a": 6.816, "c": 8.319}, "sites": [["Ca", "4a", 0, 0, 0], ["Si", "4b", 0, 0, 0.5], ["As", "8d", 0.322, 0.25, 0.125]], "relaxed_in": "r²SCAN", "starting_structure": "a calculated one from the Alexandria database"}, "ground_state": {"method": "r²SCAN", "program": "dft", "energy_above_hull_meV_per_atom": 73, "magnetic_order": "none"}, "notes_on_the_results": {"notes": ["Where the gap without exact exchange is narrow or closed, as it is here, HSE06's electronic permittivity can be far off.", "The remaining notes are on the crystal's structure and ground state.", "In a separate calculation of its elastic constants at 0 K, a strain lowered the structure's energy, so it came out mechanically unstable. These values are for it undistorted."]}, "run_times": {"this_property": ["HSE06 single point (8 atoms, 3×3×3 k-mesh): 17 s on 16 vCPUs (Intel Xeon).", "HSE06 DFPT permittivity and Born charges with their ground state (8 atoms, 3×3×3 k-mesh, further k-points of its own for the field's response): 69 s on 16 vCPUs (Intel Xeon).", "Together these used 23 vCPU-minutes."]}}